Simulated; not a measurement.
{"formula": "La3IrSi3", "space_group": "C2/m", "property": "electric field gradients and quadrupole couplings", "method": {"name": "r²SCAN", "program": "dft", "known_error": "These runs use the DFT code's usual PAW data, as the ground state did."}, "notes": ["The gradients are for atoms at rest. Vzz is the tensor's principal value of largest size. A coupling is the size of eQVzz/h, for the isotope's tabulated quadrupole moment Q (Stone, IAEA, INDC(NDS)-0833, 2021). A site's number counts its element's sites in the structure's order.", "Spin–orbit coupling is left out, which can move the gradients at and beside Ir. In our tests it moved some heavy elements' by next to nothing, and Bi's in Bi₂Se₃ by over half.", "The gradients are those of the magnetic state, whose order, uneven filling of the orbitals or slight distortion can give a site a gradient or an asymmetry that the structure's symmetry forbids. Where it makes a site's atoms differ, the largest is given. An NQR line leaves out the hyperfine field of that order, which would split it."], "caution": "Some of these results are doubtful; see the notes after them.", "structure": {"cell": {"a": 11.477, "b": 4.34, "c": 14.176, "beta": 109.09}, "sites": [["La", "4i", 0.024, 0, 0.3886], ["La", "4i", 0.1106, 0, 0.9211], ["La", "4i", 0.2446, 0, 0.2288], ["Ir", "4i", 0.2617, 0, 0.6174], ["Si", "4i", 0.3143, 0, 0.4604], ["Si", "4i", 0.4082, 0, 0.9261], ["Si", "4i", 0.4523, 0, 0.766]], "relaxed_in": "r²SCAN", "starting_structure": "a calculated one from the Alexandria database"}, "values": {"sites": {"La1": {"Vzz_1e21_V_per_m2": -15.2, "asymmetry": 0.7, "isotope": "139La", "quadrupole_coupling_size_MHz": 75.7, "highest_NQR_line_MHz": 15.4}, "La2": {"Vzz_1e21_V_per_m2": 3.45, "asymmetry": 0.91, "isotope": "139La", "quadrupole_coupling_size_MHz": 17.2, "highest_NQR_line_MHz": 3.36}, "La3": {"Vzz_1e21_V_per_m2": 4.37, "asymmetry": 0.29, "isotope": "139La", "quadrupole_coupling_size_MHz": 21.8, "highest_NQR_line_MHz": 4.62}, "Ir": {"Vzz_1e21_V_per_m2": 9.4, "asymmetry": 0.09, "Vzz_axis": "at 84° to its shortest bond (to Si)", "isotope": "191Ir", "quadrupole_coupling_size_MHz": 185, "highest_NQR_line_MHz": 92.8}, "Si1": {"Vzz_1e21_V_per_m2": 3.86, "asymmetry": 0.24}, "Si2": {"Vzz_1e21_V_per_m2": -2.7, "asymmetry": 0.98}, "Si3": {"Vzz_1e21_V_per_m2": 3.23, "asymmetry": 0.12}}}, "ground_state": {"method": "r²SCAN", "program": "dft", "energy_above_hull_meV_per_atom": 49, "magnetic_order": "antiferromagnetic"}, "notes_on_the_results": {"notes": ["By Löwdin's projections in the DFT code, Ir's d orbitals hold 8.03 electrons, and dxy + dx²−y² − (dxz + dyz)/2 − dz² is −0.03, with z along the axis of Vzz. These counts move charge from anions to cations, so they compare only between sites with like neighbours, and to about 0.03 electron. A positive imbalance makes Vzz more positive, but uneven p orbitals, which aren't counted, often outweigh it.", "The gradient at Ir is less sure than the known error says.", "At La1, La2, La3, Si1, Si2 and Si3, a coarser mesh of k-points may change the gradient by up to a quarter, or by 0.04 × 10²¹ V/m² where it is small.", "Where the asymmetry is near 1, Vzz's sign and axis say little.", "The remaining notes are on the crystal's structure and ground state.", "Only some starts reach its moments, and DFT often gives such a metal moments that the real one lacks, so this one's may not be real.", "Relaxing the crystal in its magnetic order failed or led to another order, so its structure is not its own minimum."]}, "run_times": {"this_property": ["r²SCAN single point with electric field gradients (28 atoms, 162 k-points, spin-polarised): 11 min on 16 vCPUs (Intel Xeon).", "r²SCAN single point with electric field gradients on a coarser k-mesh as a check (28 atoms, 100 k-points, spin-polarised): 11 min on 16 vCPUs (Intel Xeon).", "r²SCAN single point, 2 runs (28 atoms, 144 k-points, spin-polarised): 6.6 to 11 min each on 16 vCPUs (AMD EPYC).", "Together these used 11 vCPU-hours."]}}